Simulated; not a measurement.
{"formula": "BaIn2Te2Se2", "space_group": "Cccm", "property": "effective masses", "method": {"name": "r²SCAN+rVV10 without spin–orbit coupling or phonons, as the bare bands' conductivity masses, averaged over each edge's carriers at 300 K", "program": "The DFT code and BoltzTraP2 26.3.1", "known_error": "In our tests against HSE06 with spin–orbit coupling, r²SCAN's mean masses were 8% off for the electrons of 12 semiconductors and 13% off for the holes of nine, which were mostly too light."}, "notes": ["A carrier's mass is the harmonic mean over directions.", "The distance to the next band is the least at one k-point, among the states within 0.1 eV of the edge.", "Spin–orbit coupling on its heavy atoms can change the masses markedly.", "Coordinates of k are in the reciprocal axes of the conventional cell.", "The remaining notes are on the crystal's structure and ground state.", "The gap in r²SCAN+rVV10 is typically 20 to 30% too narrow, by our tests.", "With spin–orbit coupling a gap in r²SCAN+rVV10 is usually too narrow, so it needn't be nearer the real one than the gap without."], "caution": "Some of these results are doubtful; see the notes after them.", "structure": {"cell": {"a": 7.017, "b": 11.779, "c": 11.765}, "sites": [["Ba", "4a", 0, 0, 0.25], ["In", "8l", 0.009, 0.2682, 0], ["Te", "8k", 0.25, 0.25, 0.3194], ["Se", "8l", 0.2217, 0.081, 0]], "relaxed_in": "r²SCAN+rVV10", "starting_structure": "a calculated one, made by putting other elements into a structure from the Materials Project or the Crystallography Open Database and relaxing it with the learned potential PET-OMat"}, "values": {"electron_mass_mₑ": 0.39, "electron_masses_by_direction_mₑ": {"along a": 0.27, "along c": 0.35, "along b": 0.89}, "electron_density_of_states_mass_mₑ": 0.66, "effective_density_of_conduction_states_at_300_K_per_cm3": 1.3e+19, "conduction_bottom_at": "zone-boundary point k = (0, 1, 0)", "distance_to_the_next_conduction_band_eV": 0.64, "hole_mass_mₑ": 0.88, "hole_masses_by_direction_mₑ": {"along c": 0.4, "along a": 1.5, "along b": 4.6}, "hole_density_of_states_mass_mₑ": 1.8, "effective_density_of_valence_states_at_300_K_per_cm3": 5.8e+19, "valence_top_at": "near k = (0, 0.22, 0)", "distance_to_the_next_valence_band_eV": 0.09}, "ground_state": {"method": "r²SCAN+rVV10", "program": "dft", "energy_above_hull_meV_per_atom": 17, "magnetic_order": "none"}, "notes_on_the_results": {"notes": ["HSE06 puts the conduction bottom near k = (0.49, 0.03, 0.02), so the electrons' masses may differ from these.", "With spin–orbit coupling the valence top is at Γ, so the holes' masses may differ from these."]}, "run_times": {"this_property": ["r²SCAN+rVV10 single point with band energies, 6 runs (14 atoms, 24 k-points): from 10 s (bands at 26 k-points) to 62 s (bands at 252 k-points) on 16 vCPUs (AMD EPYC), summing to 3.5 min.", "r²SCAN+rVV10 single point with band energies (14 atoms, 24 k-points, bands at 1 k-point): 14 s on 4 vCPUs (AMD EPYC).", "BoltzTraP2, band interpolation and Boltzmann transport (14 atoms, 7 bands, 658 irreducible k-points): 11 s on 4 vCPUs (Intel Xeon).", "Together these used 58 vCPU-minutes."]}}